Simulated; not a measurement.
{"formula": "Ba2Ag4GeSb3", "space_group": "P-4m2", "property": "optical response and colour of a metal", "method": {"name": "r²SCAN+rVV10", "program": "dft", "known_error": "In our tests on 21 metals, its reflectance near 633 nm missed the measured one by 4 percentage points in the median, but by 19 to 28 in copper, TiN and AuAl₂, and in an earlier test by 38 in VN."}, "notes": ["The spectrum is that of independent particles, without local fields or spin–orbit coupling. The free electrons' damping isn't calculated, but taken as 0.1 eV. The transitions between bands are smeared by 0.1 eV, and their lifetimes, which would smooth peaks and dips, are left out.", "A reflectance is a flat surface's at normal incidence, and the colour is that of its mirror reflection in daylight. They and ε are means over polarisations. The film is free-standing and has that mean ε, and the sunlight is AM1.5G. The sphere is far smaller than the wavelength, and a value for a range is a mean over photon energy. The dip is the lowest clear local minimum from 390 to 750 nm, and its place is only rough.", "r²SCAN+rVV10 puts the filled d bands of Ag too high, so any transitions from them begin too low, in a true metal by some tenths of an eV.", "The lowest plasmon is taken as the first energy at which ε₁ rises through zero with an ε₂ under 2, or under 5 if that zero is sharp. The strongest peak of energy loss can lie far higher. Over 8 eV ε₁ often grazes zero, so the plasmon can be many eV wide, and another zero could have counted. Its energy hasn't been tested against measurement."], "values": {"unscreened_plasma_energy_of_free_electrons_eV": 2.71, "least_unscreened_plasma_energy_over_polarisations_eV": 2.13, "polarisation_of_plasmon_and_onset": "across c", "lowest_plasmon_eV": 11.51, "interband_onset_eV": null, "reflectance_percent": {"450 nm": 41, "550 nm": 37, "633 nm": 35, "650 nm": 36}, "permittivity_at_633_nm": {"ε1": 5.8, "ε2": 8.6}, "dip_in_reflectance": {"wavelength_nm": 620, "reflectance_percent": 35}, "interband_ε2": {"0.5 eV": 64, "0.75 eV": 24, "1 eV": 20, "1.25 eV": 13, "1.5 eV": 7.7, "2 eV": 8.9, "3 eV": 13, "5 eV": 7.1}, "colour_CIELAB": {"L*": 67, "a*": 1, "b*": -5, "C*": 5}, "sunlight_absorbed_by_an_opaque_piece_percent": 51, "daylight_through_a_10_nm_film_percent": 39, "width_of_hyperbolic_range_eV": 0.0, "absorption_of_a_small_sphere_in_water_um2_per_um3": {"400 to 700 nm": 16, "700 to 1350 nm": 9.7}, "mean_interband_ε2_from_800_to_2500_nm": 21}, "structure": {"cell": {"a": 4.724, "c": 11.56}, "sites": [["Ba", "2g", 0, 0.5, 0.2473], ["Ag", "1a", 0, 0, 0], ["Ag", "1b", 0.5, 0.5, 0], ["Ag", "2g", 0, 0.5, 0.6267], ["Ge", "1c", 0.5, 0.5, 0.5], ["Sb", "1d", 0, 0, 0.5], ["Sb", "2g", 0, 0.5, 0.8647]], "relaxed_in": "r²SCAN+rVV10", "starting_structure": "a calculated one from the Alexandria database"}, "ground_state": {"method": "r²SCAN+rVV10", "program": "dft", "energy_above_hull_meV_per_atom": 47, "magnetic_order": "none"}, "notes_on_the_results": {"notes": ["The free electrons' plasma energy is 2.71 eV (3.0 across c and 2.1 along c). The plasmon is given for light polarised across c, where the crystal conducts best. That polarisation's ε₁ first rises through zero at 1.87 eV, but with an ε₂ of 6.8 that is too damped to count as a plasmon. The lowest zero that is sharp, or has little loss, is the plasmon at 11.51 eV.", "Up to 8 eV, the mean ε₂ of the transitions between bands has a local peak of 13 at 2.9 eV. For light polarised across c, the ε₂ of the transitions between bands is already over 1 at 0.3 eV, the lowest energy that is looked at, so no onset is given. A clear window, in which it stays under 1 just above the plasmon, is looked for only where the plasmon lies under 5 eV.", "At 633 nm, depending on the polarisation, it reflects 32% across c and 42% along c, a contrast of 9 points by the unrounded values.", "Between 0.5 and 5 eV, a small sphere of it in water absorbs with its most prominent peak at 1.76 eV, where its cross-section for each volume is 18 μm² per μm³ and ε is −2.0 + 7.0i for the polarisation that absorbs most. By 5 eV that cross-section has risen further, to 71. The sphere's plasmon needs ε₁ near −3.5 and a small ε₂.", "From 1.03 eV to 1.86 eV, ε₁ is negative for one polarisation and positive for another, and that is the widest of several such stretches. But to count as hyperbolic it has to be larger in size than ε₂ in both, and no such range is 0.05 eV wide. Within that stretch it comes nearest at 1.36 eV, where ε is −12 + 13i across c and 5.8 + 4.5i along c."]}, "run_times": {"this_property": ["r²SCAN+rVV10 single point with independent-particle optics (10 atoms, 256 k-points, 128-point k-mesh for the optics, 161 bands, k·p interpolation between the k-points): 2.0 min on 4 vCPUs (AMD EPYC)."]}}